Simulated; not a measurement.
{"formula": "BaZrO3", "space_group": "Pm-3m", "property": "point defect", "of": {"defect": "Nb on Zr's site"}, "method": {"name": "r²SCAN supercell at one k-point, searched from several starting structures in PBEsol, relaxed in VASP, given its energies by single points in our DFT code, corrected for its size, and set against HSE06's band edges", "program": "VASP 6.6.1 for the supercells' structures, with our DFT code for their energies, our DFT code for the band edges and the permittivity, and pydefect 0.10.1 for the correction", "known_error": "Twenty donors' levels were 0.15 eV from measured ones on average, but the seven deeper than 0.1 eV were 0.4 off and the worst 1.4; formation energies were 0.5 eV off for Schottky and Frenkel pairs, nearly all in halides, and a like calculation of neutral oxygen vacancies was 0.8 eV off. All those tests but the oxygen vacancies' had VASP's energies for the supercells, and not our DFT code's. The cells weren't relaxed again in our DFT code, which would usually change the energies only slightly. A capture's relaxation and emission peak are more sensitive to that."}, "notes": ["Where Nb has a partly filled d or f shell, its levels are less sure, since r²SCAN misplaces such a shell.", "The remaining notes are on the crystal's structure and ground state.", "The gap in r²SCAN is typically 20 to 30% too narrow, by our tests."], "caution": "Some of these results are doubtful; see the notes after them.", "structure": {"cell": {"a": 4.205}, "sites": [["Ba", "1a", 0, 0, 0], ["Zr", "1b", 0.5, 0.5, 0.5], ["O", "3c", 0, 0.5, 0.5]], "relaxed_in": "r²SCAN", "starting_structure": "a measured one from the Crystallography Open Database"}, "values": {"host_band_gap_eV": 4.69, "stable_charges": [1, 0], "further_charges_may_be_stable": true, "transition_levels": [{"charges": "+1/0", "above_valence_band_eV": 3.83, "below_conduction_band_eV": 0.85, "kind": "electron localised at the defect"}], "formation_energy_with_fermi_level_at_valence_band_top_eV": {"+1": -3.74, "0": 0.09, "-1": 4.88, "-2": 9.52}, "formation_energy_with_fermi_level_in_mid_gap_eV": -1.4, "growth_for_these_energies": {"favours_the_defect": "most", "chemical_potentials_from_elements_at_0_K_eV": {"Nb": 0.0, "Zr": -2.4}, "in_equilibrium_with": ["solid BaNbO₃ from the Materials Project"]}, "unpaired_electrons": {"+1": 0, "0": 1}, "capture_of_a_carrier": {"charge_before": 0, "captures": "hole", "zero_phonon_line_eV": 3.83, "relaxation_energy_eV": 0.92, "mean_phonon_energy_meV": 82, "huang_rhys_factor": 11.3, "classical_barrier_to_nonradiative_capture_eV": 2.29, "emission_peak_if_radiative_eV": 2.91, "emission_width_at_300_K_eV": 0.68}}, "ground_state": {"method": "r²SCAN", "program": "our DFT code", "energy_above_hull_meV_per_atom": 0, "magnetic_order": "none"}, "notes_on_the_results": {"notes": ["Charges from +1 to −3 were calculated, in a supercell of 60 atoms whose images lie 10.3 Å apart. There, at one mean-value k-point, away from Γ, VASP relaxed 16 defect structures with PBEsol, and then, with r²SCAN, the best at each charge that the defect held. A relaxation stops, often at its first step in the second functional, once it is predicted to gain under 4 meV more in the first or 8 meV in the second, and that gain is counted. One that runs out of steps may have up to 50 meV left. The size correction (after Kumagai and Oba) uses a static permittivity of 54.", "Aligned by the mean electrostatic potential, HSE06's valence-band top lies 0.72 eV below r²SCAN's, and its conduction-band bottom 0.28 eV above r²SCAN's, whose gap is 3.68 eV with the supercell's settings. Unless it is said below, a deep level stays put while those edges move, so its depth changes by that edge's shift.", "The formation energies and levels are from single points in our DFT code with r²SCAN, at the same k-point, on the structures that VASP relaxed: the perfect cell's and the defect's at charges of +1, 0, −1, −2 and −3, and also as the trapped electron distorts it. The elements' energies are our DFT code's too, as the chemical potentials are. The structures, the spins, the orbitals that decide which states count and the relaxation that follows a capture are VASP's. So are r²SCAN's own gap and band edges above, and the energy by which the perfect crystal traps a carrier, which therefore compares only roughly with the energies here.", "At the level (+1/0) the electron is localised on a single Nb (one with 6 O neighbours). Its energy is taken from the orbital that it fills, in the distorted cell with that orbital empty, since r²SCAN would spread it out, and moves with the conduction-band bottom from r²SCAN to HSE06. It isn't known whether the defect can turn negative, since no starting structure put a second electron into the first one's distortion.", "At a charge of +1, it has 6 O at 2.03 Å, where Zr had 6 O at 2.10 Å. At a charge of 0 the defect has the localised electron. 75% of its orbital is on one Nb. The Nb's 6 bonds to O, of 2.03 Å, lengthen by between 0.00 and 0.09 Å.", "At a charge of 0 the defect can capture a hole from the valence-band top, which frees 3.83 eV. The atoms then move, by 1.2 amu^½ Å in mass-weighted distance, and give 0.92 eV to phonons, so the emission peaks at 2.91 eV. Of that relaxation, 0.42 eV is the correction for the cell's size, mostly for the ions' polarisation beyond it. The motion and its forces are only those within the cell. By the forces that set off that motion, the phonons' mean energy is 82 meV, and so the Huang–Rhys factor is 11. That makes the band 0.65 eV wide at half its height in the cold, and 0.68 eV at 300 K. The two states' parabolas cross 2.3 eV up, which is the classical barrier to capture without light. Any error in HSE06's gap passes into these energies. Stiff modes rule the phonons' mean energy, so the Huang–Rhys factor is a lower bound. The hole is taken from its band's edge, though by this method it first traps itself in this crystal, by 0.35 eV, which would lower the zero-phonon line by as much. In our tests in GaN, this method's emission peaks were 0.15 to 0.9 eV too low.", "O₂ is taken as no richer than at 1000 K and 1 bar, and all else is at 0 K. With the Fermi level less than 3.74 eV above the valence-band top its energy is below zero, so it would form until it had pushed the Fermi level back.", "Only the nearest neighbours are listed, so longer bonds may be left out. HSE06 often makes so wide a gap too narrow, by a few tenths of an eV or, in the widest, by over 2 eV, so levels may lie further from one edge or both than is given, and one just inside the true gap may be missed. The edges' error also passes into the formation energies of charged states, and of those with a shallow or localised carrier."]}, "run_times": {"this_property": ["Our DFT code, r²SCAN single point, 8 runs: from 2 s (5 atoms, 128 k-points) to 92 s (60 atoms, 1 k-point, spin-polarised) on 4 vCPUs, summing to 6.0 min.", "Our DFT code, HSE06 single point with band energies (5 atoms, 5×5×5 k-mesh, bands at 1 k-point): 8 s on 16 vCPUs (AMD EPYC).", "Our DFT code, r²SCAN single point with band energies, 2 runs (5 atoms, 256 k-points): 4 s (bands at 4 k-points) and 9 s (bands at 22 k-points) on 4 vCPUs.", "Our DFT code, r²SCAN DFPT Γ-point phonons, permittivity and Born charges with their ground state (5 atoms, 128 k-points, 128-point k-mesh for the density and further k-points of its own for the field's response): 17 s on 4 vCPUs (AMD EPYC).", "pydefect, finite-size charge corrections, 24 runs: 2 to 3 s each on 4 vCPUs (AMD EPYC), summing to 54 s.", "Its runs, timed or not, include those on the perfect crystal, and any on an element, but not those behind its hull of competing phases."]}}